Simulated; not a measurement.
{"formula": "In3AlO6", "space_group": "R-3", "property": "point defect", "of": {"defect": "interstitial O"}, "method": {"name": "r²SCAN supercell at one k-point, searched from several starting structures in PBEsol, corrected for its size, and set against HSE06's band edges", "program": "VASP 6.6.1, with our DFT code for the band edges and the permittivity, and pydefect 0.10.1 for the correction"}, "notes": ["Charges from +2 to −2 were calculated, in a supercell of 80 atoms whose images lie 10.5 Å apart. There, at one mean-value k-point, away from Γ, VASP relaxed 20 defect structures with PBEsol, and then, with r²SCAN, the best at each charge that the defect held. A relaxation stops, often at its first step in the second functional, once it is predicted to gain under 4 meV more in the first or 8 meV in the second, and that gain is counted. One that runs out of steps may have up to 50 meV left. The size correction (after Kumagai and Oba) uses a static permittivity of 10.0 to 11.1 by axis.", "O₂ is taken as no richer than at 1000 K and 1 bar, and all else is at 0 K.", "The remaining notes are on the crystal's structure and ground state.", "The gap of an oxide of Zn, Cd, In or tetravalent Sn in r²SCAN is often half the real one."], "caution": "Some of these results are doubtful; see the notes after them.", "values": {"host_band_gap_eV": 3.34, "stable_charges": [1, 0, -2], "further_charges_may_be_stable": true, "transition_levels": [{"charges": "+1/0", "above_valence_band_eV": 1.04, "below_conduction_band_eV": 2.29}, {"charges": "0/-2", "above_valence_band_eV": 3.04, "below_conduction_band_eV": 0.29}], "formation_energy_with_fermi_level_at_valence_band_top_eV": {"+1": 1.88, "0": 2.92, "-1": 6.58, "-2": 9.01}, "formation_energy_with_fermi_level_in_mid_gap_eV": 2.92, "growth_for_these_energies": {"favours_the_defect": "most", "chemical_potentials_from_elements_at_0_K_eV": {"O": -1.1}, "in_equilibrium_with": ["the phases into which the crystal would decompose, in its place", "O₂ gas at 1000 K and 1 bar"]}, "opposite_growth": {"chemical_potentials_from_elements_at_0_K_eV": {"O": -3.07}, "in_equilibrium_with": ["the phases into which the crystal would decompose, in its place", "solid In₂O₃ from the Materials Project", "solid InO from Alexandria"], "adds_to_formation_energy_eV": 1.97}, "unpaired_electrons": {"+1": 1, "0": 0, "-2": 0}, "capture_of_a_carrier": {"charge_before": 1, "captures": "electron", "zero_phonon_line_eV": 2.29, "relaxation_energy_eV": 1.09, "mean_phonon_energy_meV": 61, "huang_rhys_factor": 17.8, "classical_barrier_to_nonradiative_capture_eV": 0.33, "emission_peak_if_radiative_eV": 1.2, "emission_width_at_300_K_eV": 0.67}}, "structure": {"cell": {"a": 8.851, "c": 10.459}, "sites": [["In", "18f", 0.0422, 0.267, 0.2066], ["Al", "3a", 0, 0, 0], ["Al", "3b", 0, 0, 0.5], ["O", "18f", 0.0246, 0.1979, 0.4031], ["O", "18f", 0.0265, 0.1829, 0.8877]], "relaxed_in": "r²SCAN", "starting_structure": "a calculated one from the Alexandria database"}, "ground_state": {"method": "r²SCAN", "program": "our DFT code", "energy_above_hull_meV_per_atom": 25, "magnetic_order": "none"}, "notes_on_the_results": {"notes": ["Aligned by the mean electrostatic potential, HSE06's valence-band top lies 0.76 eV below r²SCAN's, and its conduction-band bottom 0.20 eV above r²SCAN's, whose gap is 2.38 eV with the supercell's settings. Unless it is said below, a deep level stays put while those edges move, so its depth changes by that edge's shift.", "The level (0/−2) takes more than one electron at once (negative U), and there the charge −1 lies 0.62 eV higher.", "At a charge of −2, it has 1 Al at 1.98 Å, 3 In at 2.15 Å and 3 O at 2.37 Å. At a charge of 0, it has 1 O at 1.50 Å, and one O atom has moved 0.7 Å away from it. At a charge of +1, with one unpaired electron and 65% of the atoms' spin on two O, it has 1 O at 1.41 Å. At a charge of +2, it has 1 O at 1.40 Å.", "These energies put the crystal 25 meV per atom above its competing phases of other formulas, which is within the functional's error, so it is taken as level with them, which narrows the chemical potentials' range or fixes them. From its element at 0 K, whatever else that would form, it costs 1.10 eV less.", "At a charge of +1 the defect can capture an electron from the conduction-band bottom, which frees 2.29 eV. The atoms then move, by 2.8 amu^½ Å in mass-weighted distance, and give 1.09 eV to phonons, so the emission peaks at 1.20 eV. Of that relaxation, 0.32 eV is the correction for the cell's size, mostly for the ions' polarisation beyond it. The motion and its forces are only those within the cell. By the forces that set off that motion, the phonons' mean energy is 61 meV, and so the Huang–Rhys factor is 18. That makes the band 0.61 eV wide at half its height in the cold, and 0.67 eV at 300 K. The two states' parabolas cross 0.33 eV up, which is the classical barrier to capture without light. Any error in HSE06's gap passes into these energies. Stiff modes rule the phonons' mean energy, so the Huang–Rhys factor is a lower bound. In our tests in GaN, this method's emission peaks were 0.15 to 0.9 eV too low.", "That near the conduction-band bottom, and at so high a charge, (0/−2) may not lie in the gap at all, given the error of the correction for the cell's size.", "At a charge of +2, but for the move of the valence-band top to HSE06's, holes are bound hardly more deeply than in the perfect crystal, if at all, and may lie on the host. So that charge isn't counted. Whether a charge more positive than +1 is stable isn't known, since that turns on an energy that this method can't give.", "These numbers aren't settled, and are only for information. With the Fermi level at the valence-band top, the formation energy came out at 1.69 eV at a charge of +2. Counted from the valence-band top, the runs put the level (+2/+1) at 0.18 eV.", "Each charge's spin was chosen at a k-point that splits degenerate levels, and in PBEsol unless another came close there, so a higher one may be the true one. Only its likeliest places were calculated, so a lower one may have been missed. Only the nearest neighbours are listed, so longer bonds may be left out. HSE06 often makes so wide a gap too narrow, by a few tenths of an eV or, in the widest, by over 2 eV, so levels may lie further from one edge or both than is given, and one just inside the true gap may be missed. The edges' error also passes into the formation energies of charged states, and of those with a shallow or localised carrier."], "on_the_method": {"known_error": "This sort of defect wasn't checked systematically, but donors' levels deeper than 0.1 eV were 0.4 eV from measured ones on average, and anion vacancies' 0.6 eV; formation energies were 0.5 eV off for Schottky and Frenkel pairs, nearly all in halides, and a like calculation of neutral oxygen vacancies was 0.8 eV off."}}, "run_times": {"this_property": ["Our DFT code, r²SCAN single point (20 atoms, 54 k-points): 8 s on 4 vCPUs (AMD EPYC).", "Our DFT code, HSE06 single point with band energies (20 atoms, 54 k-points, bands at 2 k-points): 81 s on 16 vCPUs (AMD EPYC).", "Our DFT code, r²SCAN single point with band energies (20 atoms, 81 k-points, bands at 4 k-points): 9 s on 4 vCPUs (AMD EPYC).", "Our DFT code, r²SCAN DFPT Γ-point phonons, permittivity and Born charges with their ground state (20 atoms, 81 k-points, further k-points of its own for the field's response): 68 s on 16 vCPUs (AMD EPYC).", "pydefect, finite-size charge corrections, 18 runs: 2 to 3 s each on 4 vCPUs, summing to 38 s.", "Its runs, timed or not, include those on the perfect crystal, and any on an element, but not those behind its hull of competing phases."]}}